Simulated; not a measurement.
{"formula": "SrCuZn2", "space_group": "R-3m", "property": "electric field gradients and quadrupole couplings", "method": {"name": "r²SCAN", "program": "dft", "known_error": "In our tests on 74 crystals, 83 quadrupole couplings of various elements lay typically 10% from the measured ones, and within 25% four times in five, though small ones can be far off."}, "notes": ["The gradients are for atoms at rest. Vzz is the tensor's principal value of largest size. A coupling is the size of eQVzz/h, for the isotope's tabulated quadrupole moment Q (Stone, IAEA, INDC(NDS)-0833, 2021)."], "caution": "Some of these results are doubtful; see the notes after them.", "values": {"sites": {"Sr": {"Vzz_1e21_V_per_m2": -5.99, "asymmetry": 0.0, "isotope": "87Sr", "quadrupole_coupling_size_MHz": 44.2, "highest_NQR_line_MHz": 7.36}, "Cu": {"Vzz_1e21_V_per_m2": 3.43, "asymmetry": 0.0, "Vzz_axis": "along c", "isotope": "63Cu", "quadrupole_coupling_size_MHz": 18.3, "highest_NQR_line_MHz": 9.14}, "Zn": {"Vzz_1e21_V_per_m2": 8.23, "asymmetry": 0.0, "isotope": "67Zn", "quadrupole_coupling_size_MHz": 24.3, "highest_NQR_line_MHz": 7.28}}}, "structure": {"cell": {"a": 4.267, "c": 16.455}, "sites": [["Sr", "3a", 0, 0, 0], ["Cu", "3b", 0, 0, 0.5], ["Zn", "6c", 0, 0, 0.1919]], "relaxed_in": "r²SCAN", "starting_structure": "a calculated one from the Alexandria database"}, "ground_state": {"method": "r²SCAN", "program": "dft", "energy_above_hull_meV_per_atom": 13, "magnetic_order": "none"}, "notes_on_the_results": {"notes": ["By Löwdin's projections, Cu's d orbitals hold 9.80 electrons, and dxy + dx²−y² − (dxz + dyz)/2 − dz² is −0.02, with z along the axis of Vzz. These counts move charge from anions to cations, so they compare only between sites with like neighbours, and to about 0.03 electron. A positive imbalance makes Vzz more positive, but uneven p orbitals, which aren't counted, often outweigh it.", "At Sr and Zn, a coarser mesh of k-points may change the gradient by up to a quarter, or by 0.04 × 10²¹ V/m² where it is small.", "The remaining notes are on the crystal's structure and ground state.", "Another structure of this formula, one from Alexandria in space group Cmcm, lies 10 meV per atom below the crystal."]}, "run_times": {"this_property": ["r²SCAN single point with electric field gradients, 2 runs (4 atoms): 8 s (5,324 k-points) and 14 s (12,544 k-points) on 16 vCPUs (AMD EPYC).", "r²SCAN single point (4 atoms, 2,560 k-points): 45 s on 4 vCPUs (Intel Xeon).", "Together these used 8.9 vCPU-minutes."]}}